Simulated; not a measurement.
{"formula": "RbDy2Ag3Te5", "space_group": "Cmcm", "property": "refractive index and optical absorption", "method": {"name": "r²SCAN+rVV10 by independent particles, moved to HSE06's gap, without excitons, local fields, phonons or spin–orbit coupling", "program": "our DFT code", "known_error": "We have no test with 4f electrons held in the core, and in our tests on 54 other crystals with direct gaps over 1.2 eV, it missed the refractive index measured below the gap by 3% on average."}, "notes": ["If p, d or f levels of Te form a band edge, spin–orbit coupling mixes them, which can brighten a weak or forbidden transition, though not one that parity forbids, and can shrink the spread between polarisations. The 4f electrons of Dy are held in the core, so every transition from or to them is missing, and the real crystal can absorb light below these onsets.", "The onsets share the error of HSE06's gap. In our tests on 80 compounds of Cu or Ag, HSE06 missed the measured gap by 0.35 eV on average, and was usually too narrow.", "The remaining notes are on the crystal's structure and ground state.", "Dy is calculated as trivalent, with its 4f electrons held in the core, so their moment and levels are left out. Its PAW file is pslibrary's, regenerated with an added f projector that was set by agreement with VASP.", "r²SCAN+rVV10 puts Cu's and Ag's filled d levels too high, so such a compound's gap is typically 0.6 to 1.1 eV too narrow, and can close.", "With spin–orbit coupling a gap in r²SCAN+rVV10 is usually too narrow, so it needn't be nearer the real one than the gap without.", "The ground state's values with spin–orbit coupling are our DFT code's without it, plus the changes that VASP finds in r²SCAN, since our DFT code can't add it with our PAW files that hold 4f electrons in the core."], "caution": "Some of these results are doubtful; see the notes after them.", "values": {"refractive_index_at_long_wavelengths": 2.9, "electronic_permittivity": 8.42, "refractive_index_at_589_nm": 3.56, "refractive_index_at_589_nm_by_polarisation": {"along a": 3.58, "along b": 3.4, "along c": 3.69}, "birefringence_at_long_wavelengths": 0.178, "birefringence_at_589_nm": 0.282, "abbe_number": null, "onset_of_direct_absorption_at_1_per_μm_eV": 2.06, "onset_above_band_gap_eV": 0.5, "onset_of_direct_absorption_at_10_per_μm_eV": 2.51, "direct_absorption_at_589_nm_per_μm": 1.7, "efficiency_of_an_ideal_solar_cell_0.5_μm_thick_by_direct_absorption_percent": 16.4}, "structure": {"cell": {"a": 4.519, "b": 15.975, "c": 18.305}, "sites": [["Rb", "4c", 0, 0.0563, 0.25], ["Ag", "4c", 0, 0.3351, 0.25], ["Ag", "8f", 0, 0.416, 0.5296], ["Dy", "8f", 0, 0.1912, 0.5949], ["Te", "4c", 0, 0.7364, 0.25], ["Te", "8f", 0, 0.1754, 0.0724], ["Te", "8f", 0, 0.4388, 0.1232]], "relaxed_in": "r²SCAN+rVV10", "starting_structure": "a measured one from the Crystallography Open Database"}, "ground_state": {"method": "r²SCAN+rVV10", "program": "our DFT code", "energy_above_hull_meV_per_atom": 0, "magnetic_order_without_4f_moments": "none"}, "notes_on_the_results": {"notes": ["Every transition is moved up by 0.38 eV, which makes the least direct gap 1.71 eV, as in HSE06. The band gap in HSE06 is 1.56 eV, and without phonons nothing is absorbed between the two.", "The transition across r²SCAN+rVV10's least direct gap, at Γ, is forbidden or nearly so: its Kane energy 2|p|²/m is under 0.01 eV. The first transition at that point whose mean Kane energy is 1 eV or more lies 0.47 eV higher.", "Direct absorption that is under 1 per μm, but can still matter in a thick piece, begins at the least direct gap of 1.71 eV.", "Some polarisation reaches 1 per μm at 2.03 eV, and at 2.15 eV all of them do, a spread of 0.12 eV. By axis, it is first reached at 2.03 eV along a, 2.15 eV along b and 2.05 eV along c.", "Up to 9 eV, the mean ε₂, smoothed by 0.1 eV, has a peak of 12 at 3.5 eV.", "Light of 589 nm lies above the direct gap, so the index there is the real part of a complex one, which we haven't tested and which can change fast with the wavelength. The mean index rises by 0.5422 from 656 to 486 nm, for an Abbe number of 4.7, which doesn't count, since the crystal absorbs at or near those wavelengths.", "Sunlight (AM1.5G) offers 26.9 mA/cm² above the band gap of 1.56 eV, of which a film 500 nm thick on a mirror, with no reflection at its front, absorbs 14.3 by direct transitions. With only the radiative loss of a perfect absorber with that gap, a film's efficiency would be 16.4%.", "Spin–orbit coupling, which is left out, narrows the least direct gap by an estimated 0.18 eV, and may move the onsets by as much. The absorption at 589 nm could then be much stronger.", "The remaining notes are on the crystal's structure and ground state.", "The ground state's band edges weren't searched for again with spin–orbit coupling, so its gap with that may be too wide."]}, "run_times": {"this_property": ["Our DFT code, HSE06 single point with band energies (22 atoms, 24 k-points, bands at 4 k-points): 4.5 min on 32 vCPUs (AMD EPYC).", "Our DFT code, r²SCAN+rVV10 single point with independent-particle optics (22 atoms, 24 k-points, 304 bands, k·p interpolation between the k-points): 5.8 min on 4 vCPUs (AMD EPYC).", "Our DFT code, r²SCAN+rVV10 single point with independent-particle optics (22 atoms, 24 k-points, 1 k-point for the optics, 55 empty bands): 1.9 min on 4 vCPUs (AMD EPYC).", "Together these used 2.9 vCPU-hours."]}}